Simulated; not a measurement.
{"material": "amorphous SiO₂/largely crystalline HfO₂ with an oxide layer of Y, at 3.6×10¹⁴ cations/cm²", "family": "thinner and thicker dipole layers between amorphous silica and largely crystalline hafnia", "design": {"dopant": "Y", "codopant": null, "share": 50, "cations": 4}, "added_cations_1e14_per_cm2": {"Y": 3.63}, "method": "Learned potentials made this structure. NEP89 quenched the two films, and PET-MAD relaxed them, and then, with every mass set to 25 u, melted the middle of the stack at 5000 K, held it at 3200 K for 4.5 ps, cooled it to 1400 K in 9 ps and then to 100 K, and relaxed it. r²SCAN at 500 eV (PAW, Γ point, dipole correction) then relaxed it for up to 12 steps, towards 0.12 eV/Å. Atoms tagged 0 stayed where the potentials put them, and those tagged 2 moved as one body. The undoped stacks' and crystalline oxides' values were calculated beforehand in the DFT code, with the same PAW files. A threshold shift is the vacuum step of a blank, which is the same stack with a layer of HfO₂, less this stack's. The blank's layer has as many cations as this one. What HSE06 adds to the blank is taken from a blank with eight. No cell was tested for whether bonds still join the silica to the hafnia.", "check_against_measurements": "At this dose the method failed its check. With La, Al and Y, mean shifts from the blank were 0.165 V off, where predicting no shift gives 0.166, though the three came out in the measured order. From the stack with no layer, which wasn't the check's zero, they were 0.05 V off. The measured values were interpolated or scaled from other doses, and the other elements and quantities are unchecked at this one. Measured with Y alone, in other stacks: −0.14 V for 0.1 nm of its oxide, and −0.22 V for 0.7 nm (Zheng et al., IEEE Transactions on Electron Devices, 2022).", "limits": "There is no silicon channel, gate metal or fixed charge, and the layer was put at the interface by hand. The potentials have no explicit long-range electrostatics. PET-MAD's energies favour large dipoles more than r²SCAN's do, so it probably exaggerates differences between layers. The slab's free faces can set its gap. The melt's height is fixed by an assumed volume for each oxide, which the added thickness mostly repeats.", "note": "This is one small glass. Its step scatters from glass to glass by 0.6 to 1.2 V, depending on the layer, so only the mean of many is a prediction. A state's shares are as the DFT code divides it among the atoms, and another division would give other shares.", "zero_of_the_shifts": "The blank only adds HfO₂ to HfO₂, which should shift nothing, yet its vacuum step lies 0.21 ± 0.05 V from that of the stack with no layer, for an unknown cause. So the zero of these shifts is unsure by about that much, and those from the blank were mostly more negative than the measured ones. This layer's mean shift is negative from the blank and positive from the stack with no layer, so the calculation doesn't show which way it moves a threshold.", "threshold_shift_of_all_cells_V": {"mean": -0.165, "standard_error": 0.071, "cells": 128, "mean_from_the_stack_with_no_layer": 0.048}, "r2SCAN": {"vacuum_step_hafnia_less_silica_eV": -1.406, "slab_gap_eV": 4.149, "highest_filled_state_shares": {"O": 0.93, "Si": 0.0, "Hf": 0.01, "Y": 0.06}, "lowest_empty_state_shares": {"O": 0.44, "Si": 0.0, "Hf": 0.53, "Y": 0.03}, "threshold_shift_V": -0.057, "largest_force_left_eV_per_angstrom": 0.119, "dopants": {"Y": {"effective_coordination_number": 4.34, "oxygen_bond_angstrom": 2.217, "share_of_its_oxygens_on_Si": 0.53, "share_of_its_oxygens_on_Hf": 0.6}}, "Si_O_Si_bridges": 44, "oxygens_on_one_Si": 8, "O_O_bonds": 0}, "structure_from_the_learned_potentials": {"cell_angstrom": [10.5, 10.5, 28.0], "elements": "O Si O Si O O Si Si O Si O Si O O O O Si O O O O Si Si O O O Si O O O O O Si O O O O Si O O O O Si O O Si Si Si O O O Si O O Si O O O O O O Si Si O O O O O Si Si Si Si O O O O O Hf O Hf O Hf O O O O Hf O O O Hf O O O Hf Hf O O O O O Hf O O O Hf O O O O O Hf Hf Hf Hf Hf Hf O O Hf O O O O Hf Hf O Hf O O Hf O Hf O O O O Hf Hf Hf O O O O O O O Y O Y Y O Y O", "tags": "1100011110000011101010000110011010101000100101000000110010011111111111001212111211112212122112111112212212221221121221222122121222221111221212111111111111", "positions_angstrom": [[3.596, 0.888, 13.472], [6.486, 3.366, 10.822], [5.775, 4.204, 5.608], [0.482, 7.724, 6.252], [7.397, 4.171, 7.618], [2.742, 3.732, 10.043], [5.522, 0.427, 10.721], [5.145, 0.393, 13.711], [5.096, 2.656, 18.393], [7.151, 4.893, 6.172], [1.87, 5.605, 8.487], [2.647, 4.184, 8.498], [4.549, 8.046, 6.51], [10.038, 4.964, 7.483], [7.393, 2.734, 9.672], [6.251, 4.949, 10.379], [6.26, 6.535, 9.929], [0.224, 9.252, 5.707], [7.558, 7.591, 9.758], [6.677, 8.81, 7.622], [5.419, 2.086, 10.889], [1.114, 0.074, 6.16], [10.056, 5.0, 5.852], [2.691, 8.866, 8.413], [0.391, 0.531, 7.528], [1.072, 4.699, 11.964], [2.622, 4.399, 11.512], [0.072, 7.45, 7.827], [1.223, 1.496, 5.379], [10.164, 5.785, 9.998], [9.826, 10.492, 11.824], [8.544, 4.627, 5.348], [2.858, 9.434, 9.919], [0.797, 4.043, 5.372], [3.196, 3.35, 12.598], [3.434, 2.932, 5.663], [6.752, 10.238, 9.86], [5.918, 7.465, 7.141], [4.088, 4.281, 7.762], [10.306, 6.548, 5.37], [5.4, 9.695, 14.784], [8.363, 1.619, 7.713], [0.286, 5.98, 8.508], [9.243, 5.17, 12.613], [2.669, 10.062, 6.213], [7.861, 4.514, 13.29], [9.507, 0.617, 8.336], [7.537, 9.067, 8.968], [5.611, 6.534, 8.433], [2.092, 7.518, 6.2], [8.942, 9.605, 8.44], [4.738, 3.371, 6.566], [1.452, 1.594, 11.803], [10.053, 1.334, 9.707], [7.131, 2.637, 8.103], [1.788, 3.089, 7.625], [0.236, 7.286, 12.102], [5.706, 2.26, 7.336], [6.842, 6.506, 6.204], [7.03, 7.981, 16.549], [4.123, 10.459, 10.037], [0.425, 0.662, 10.903], [3.995, 7.239, 11.829], [5.468, 7.3, 11.128], [3.454, 5.75, 11.55], [3.056, 8.271, 11.025], [5.652, 10.35, 12.246], [1.447, 10.105, 10.23], [2.468, 1.96, 13.014], [10.402, 5.829, 11.611], [1.808, 2.898, 5.988], [3.081, 8.616, 6.848], [4.107, 7.974, 16.505], [1.936, 8.994, 22.648], [8.957, 2.711, 18.785], [5.437, 8.992, 22.644], [1.783, 10.465, 19.068], [0.476, 8.829, 18.3], [3.859, 5.311, 17.056], [3.688, 2.595, 22.21], [7.091, 0.403, 16.74], [3.526, 1.338, 18.502], [1.223, 9.758, 14.338], [9.078, 7.905, 18.201], [3.69, 4.064, 20.82], [7.189, 4.063, 20.829], [5.481, 4.313, 17.434], [1.946, 6.551, 22.593], [0.334, 0.1, 17.132], [0.186, 4.067, 20.832], [7.186, 2.59, 22.215], [1.506, 2.327, 14.306], [5.581, 0.154, 18.933], [8.936, 6.55, 22.6], [3.866, 6.936, 18.272], [0.173, 1.612, 18.5], [6.082, 1.627, 14.208], [7.148, 5.486, 17.013], [0.392, 8.169, 16.352], [1.94, 3.743, 22.64], [7.191, 1.338, 20.629], [5.461, 9.542, 17.049], [3.695, 6.593, 20.634], [0.179, 1.341, 20.634], [8.462, 7.959, 14.33], [5.44, 5.182, 21.117], [0.184, 9.313, 20.835], [7.19, 6.591, 20.638], [7.22, 3.466, 12.234], [3.685, 9.312, 20.828], [8.935, 3.742, 22.648], [7.722, 1.738, 15.239], [8.806, 4.186, 17.359], [3.688, 7.844, 22.221], [0.48, 0.833, 15.307], [0.186, 7.846, 22.228], [8.937, 5.183, 21.124], [10.134, 2.613, 16.467], [5.438, 1.299, 22.58], [7.187, 7.843, 22.224], [3.686, 1.338, 20.629], [8.944, 0.176, 19.007], [7.189, 9.31, 20.83], [5.438, 6.548, 22.594], [9.088, 7.399, 16.135], [0.185, 2.595, 22.218], [9.721, 5.505, 16.098], [5.438, 10.426, 21.111], [0.189, 6.593, 20.643], [8.935, 8.994, 22.652], [1.935, 10.43, 21.117], [5.434, 3.741, 22.641], [7.267, 6.911, 18.543], [3.855, 0.255, 16.918], [1.943, 2.512, 18.303], [8.724, 5.356, 18.983], [1.935, 1.303, 22.585], [8.935, 10.43, 21.118], [7.299, 1.376, 18.528], [1.94, 5.183, 21.118], [8.487, 3.532, 14.452], [8.933, 1.3, 22.591], [5.526, 8.066, 18.632], [5.524, 5.496, 19.016], [7.197, 2.941, 16.895], [1.616, 6.027, 14.635], [4.113, 7.562, 13.403], [6.219, 7.575, 14.449], [6.836, 5.599, 13.829], [2.424, 7.88, 15.025], [10.004, 8.97, 13.169], [2.014, 7.624, 18.494], [0.41, 4.409, 14.535], [9.189, 0.536, 14.602]]}, "structure_after_r2SCAN": {"cell_angstrom": [10.5, 10.5, 28.0], "elements": "O Si O Si O O Si Si O Si O Si O O O O Si O O O O Si Si O O O Si O O O O O Si O O O O Si O O O O Si O O Si Si Si O O O Si O O Si O O O O O O Si Si O O O O O Si Si Si Si O O O O O Hf O Hf O Hf O O O O Hf O O O Hf O O O Hf Hf O O O O O Hf O O O Hf O O O O O Hf Hf Hf Hf Hf Hf O O Hf O O O O Hf Hf O Hf O O Hf O Hf O O O O Hf Hf Hf O O O O O O O Y O Y Y O Y O", "tags": "1100011110000011101010000110011010101000100101000000110010011111111111001212111211112212122112111112212212221221121221222122121222221111221212111111111111", "positions_angstrom": [[3.489, 0.783, 13.406], [6.446, 3.343, 10.793], [5.775, 4.204, 5.608], [0.482, 7.724, 6.252], [7.397, 4.171, 7.618], [2.721, 3.684, 10.028], [5.486, 0.417, 10.679], [5.041, 0.315, 13.649], [4.91, 2.537, 18.27], [7.151, 4.893, 6.172], [1.87, 5.605, 8.487], [2.647, 4.184, 8.498], [4.549, 8.046, 6.51], [10.038, 4.964, 7.483], [7.394, 2.73, 9.668], [6.243, 4.936, 10.373], [6.244, 6.526, 9.931], [0.224, 9.252, 5.707], [7.536, 7.596, 9.775], [6.677, 8.81, 7.622], [5.369, 2.074, 10.81], [1.114, 0.074, 6.16], [10.056, 5.0, 5.852], [2.691, 8.866, 8.413], [0.391, 0.531, 7.528], [1.019, 4.635, 11.936], [2.569, 4.333, 11.502], [0.072, 7.45, 7.827], [1.223, 1.496, 5.379], [10.148, 5.789, 9.992], [9.727, 10.424, 11.736], [8.544, 4.627, 5.348], [2.824, 9.415, 9.915], [0.797, 4.043, 5.372], [3.126, 3.281, 12.596], [3.434, 2.932, 5.663], [6.731, 10.239, 9.834], [5.918, 7.465, 7.141], [4.088, 4.281, 7.762], [10.306, 6.548, 5.37], [5.288, 9.615, 14.71], [8.363, 1.619, 7.713], [0.286, 5.98, 8.508], [9.176, 5.081, 12.583], [2.669, 10.062, 6.213], [7.787, 4.438, 13.262], [9.507, 0.617, 8.336], [7.537, 9.067, 8.968], [5.611, 6.534, 8.433], [2.092, 7.518, 6.2], [8.942, 9.605, 8.44], [4.738, 3.371, 6.566], [1.345, 1.569, 11.809], [10.043, 1.343, 9.695], [7.131, 2.637, 8.103], [1.788, 3.089, 7.625], [0.166, 7.214, 12.162], [5.706, 2.26, 7.336], [6.842, 6.506, 6.204], [6.881, 7.889, 16.489], [4.081, 10.44, 10.027], [0.366, 0.623, 10.889], [3.927, 7.179, 11.784], [5.423, 7.26, 11.129], [3.407, 5.682, 11.518], [3.002, 8.214, 10.98], [5.611, 10.328, 12.196], [1.414, 10.08, 10.24], [2.384, 1.895, 13.004], [10.352, 5.769, 11.613], [1.808, 2.898, 5.988], [3.081, 8.616, 6.848], [4.007, 7.818, 16.358], [1.751, 8.868, 22.532], [8.784, 2.588, 18.68], [5.251, 8.866, 22.528], [1.601, 10.348, 18.954], [0.3, 8.714, 18.172], [3.686, 5.169, 16.946], [3.502, 2.468, 22.094], [6.944, 0.293, 16.646], [3.353, 1.212, 18.393], [1.059, 9.682, 14.248], [8.92, 7.772, 18.106], [3.504, 3.938, 20.704], [7.003, 3.937, 20.713], [5.31, 4.191, 17.314], [1.76, 6.425, 22.477], [0.164, -0.011, 17.018], [0.0, 3.941, 20.716], [7.0, 2.464, 22.099], [1.438, 2.238, 14.307], [5.402, 0.041, 18.82], [8.75, 6.424, 22.484], [3.702, 6.805, 18.139], [0.006, 1.498, 18.396], [5.93, 1.575, 14.162], [6.983, 5.38, 16.888], [0.201, 8.07, 16.222], [1.754, 3.616, 22.524], [7.005, 1.212, 20.513], [5.304, 9.434, 16.964], [3.509, 6.466, 20.518], [-0.007, 1.215, 20.518], [8.279, 7.878, 14.257], [5.254, 5.055, 21.001], [-0.002, 9.186, 20.719], [7.004, 6.464, 20.522], [7.156, 3.383, 12.214], [3.5, 9.186, 20.712], [8.749, 3.615, 22.532], [7.576, 1.644, 15.164], [8.64, 4.075, 17.251], [3.502, 7.717, 22.105], [0.324, 0.742, 15.219], [0.001, 7.72, 22.112], [8.751, 5.056, 21.008], [9.996, 2.508, 16.385], [5.252, 1.172, 22.464], [7.001, 7.716, 22.108], [3.5, 1.211, 20.513], [8.775, 0.05, 18.889], [7.003, 9.184, 20.714], [5.252, 6.422, 22.478], [8.915, 7.281, 16.042], [-0.001, 2.468, 22.102], [9.594, 5.402, 16.036], [5.252, 10.3, 20.995], [0.003, 6.467, 20.527], [8.749, 8.867, 22.536], [1.749, 10.303, 21.001], [5.248, 3.614, 22.525], [7.088, 6.794, 18.435], [3.664, 0.1, 16.82], [1.777, 2.392, 18.198], [8.534, 5.232, 18.871], [1.749, 1.176, 22.469], [8.749, 10.304, 21.002], [7.137, 1.265, 18.426], [1.754, 5.057, 21.002], [8.38, 3.456, 14.438], [8.747, 1.173, 22.475], [5.337, 7.948, 18.54], [5.357, 5.371, 18.895], [7.035, 2.826, 16.81], [1.508, 5.926, 14.586], [3.994, 7.493, 13.359], [6.041, 7.455, 14.416], [6.747, 5.52, 13.771], [2.274, 7.798, 14.922], [9.808, 8.919, 13.115], [1.864, 7.53, 18.329], [0.326, 4.303, 14.53], [9.035, 0.456, 14.498]]}, "run_times": ["melt and quench of 2 cells with the learned potential PET-MAD, 64 runs (154 atoms): 2,004 to 4,438 s each on 4 vCPUs (AMD EPYC, Intel Xeon).", "r²SCAN relaxation, 128 runs (154 atoms): 98 to 738 s each on 16 vCPUs (AMD EPYC, Intel Xeon).", "HSE06 single point, 4 runs (154 atoms): 364 to 607 s each on 16 vCPUs (AMD EPYC)."]}